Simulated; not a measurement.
{"formula": "KMgP3O9", "space_group": "P-6c2", "property": "point defect", "of": {"defect": "C on O's site", "site": ["O", "12l", 0.0741, 0.4115, 0.12]}, "method": {"name": "r²SCAN supercell at one k-point, searched from several starting structures in PBEsol, relaxed in VASP, given its energies by single points in our DFT code, corrected for its size, and set against HSE06's band edges", "program": "VASP 6.6.1 for the supercells' structures, with our DFT code for their energies, our DFT code for the band edges and the permittivity, and pydefect 0.10.1 for the correction", "known_error": "Twenty-four acceptors' levels were 0.26 eV from measured ones on average, and mostly too deep; formation energies were 0.5 eV off for Schottky and Frenkel pairs, nearly all in halides, and a like calculation of neutral oxygen vacancies was 0.8 eV off. All those tests but the oxygen vacancies' had VASP's energies for the supercells, and not our DFT code's. The cells weren't relaxed again in our DFT code, which would usually change the energies only slightly. A capture's relaxation and emission peak are more sensitive to that."}, "notes": ["The remaining notes are on the crystal's structure and ground state.", "A real form can lie above another if it is made at high pressure or temperature. DFT can also misrank two forms, as r²SCAN puts rutile above anatase, and hcp Co above bcc.", "The gap in r²SCAN is typically 20 to 30% too narrow, by our tests."], "caution": "Some of these results are doubtful; see the notes after them.", "values": {"host_band_gap_eV": 7.01, "stable_charges": [3, 2, 1, 0, -1, -2], "transition_levels": [{"charges": "+3/+2", "above_valence_band_eV": 0.9, "below_conduction_band_eV": 6.11}, {"charges": "+2/+1", "above_valence_band_eV": 1.36, "below_conduction_band_eV": 5.66}, {"charges": "+1/0", "above_valence_band_eV": 2.56, "below_conduction_band_eV": 4.45}, {"charges": "0/-1", "above_valence_band_eV": 3.15, "below_conduction_band_eV": 3.86}, {"charges": "-1/-2", "above_valence_band_eV": 4.0, "below_conduction_band_eV": 3.02}], "formation_energy_with_fermi_level_at_valence_band_top_eV": {"+4": null, "+3": 0.35, "+2": null, "+1": 2.61, "0": 5.17, "-1": 8.33, "-2": null}, "formation_energy_with_fermi_level_in_mid_gap_eV": 4.82, "growth_for_these_energies": {"favours_the_defect": "most", "chemical_potentials_from_elements_at_0_K_eV": {"C": 0.0, "O": -3.27}, "in_equilibrium_with": ["elemental C", "elemental P", "solid KPO₃ from the Materials Project", "solid KMg₆(P₃O₁₀)(P₂O₇)₂ from the Materials Project"]}, "unpaired_electrons": {"+3": 1, "+2": null, "+1": 1, "0": 2, "-1": 1, "-2": 0}}, "structure": {"cell": {"a": 6.623, "c": 9.822}, "sites": [["K", "2a", 0, 0, 0], ["Mg", "2c", "1/3", "2/3", 0], ["P", "6k", 0.4416, 0.049, 0.25], ["O", "6k", 0.4275, 0.2839, 0.25], ["O", "12l", 0.0741, 0.4115, 0.12]], "relaxed_in": "r²SCAN", "starting_structure": "a measured one from the Crystallography Open Database"}, "ground_state": {"method": "r²SCAN", "program": "our DFT code", "energy_above_hull_meV_per_atom": 6, "magnetic_order": "none"}, "notes_on_the_results": {"notes": ["Charges from +4 to −2 were calculated, in a supercell of 84 atoms whose images lie 9.8 Å apart. There, at one mean-value k-point, away from Γ, VASP relaxed 26 defect structures with PBEsol, and then, with r²SCAN, the best at each charge that the defect held. A relaxation stops, often at its first step in the second functional, once it is predicted to gain under 4 meV more in the first or 8 meV in the second, and that gain is counted. One that runs out of steps may have up to 50 meV left. The size correction (after Kumagai and Oba) uses a static permittivity of 4.9 to 5.3 by axis. Of two sites it is on the one that is lowest in PBEsol at a charge of −2. Its other charges were started only there, and on another site its levels may differ.", "Aligned by the mean electrostatic potential, HSE06's valence-band top lies 0.86 eV below r²SCAN's, and its conduction-band bottom 0.36 eV above r²SCAN's, whose gap is 5.80 eV with the supercell's settings. Unless it is said below, a deep level stays put while those edges move, so its depth changes by that edge's shift.", "The formation energies and levels are from single points in our DFT code with r²SCAN, at the same k-point, on the structures that VASP relaxed: the perfect cell's and the defect's at charges of +4, +3, +2, +1, 0, −1 and −2. The elements' energies are our DFT code's too, as the chemical potentials are. The structures, the spins, the orbitals that decide which states count and the relaxation that follows a capture are VASP's. So are r²SCAN's own gap and band edges above, and the energy by which the perfect crystal traps a carrier, which therefore compares only roughly with the energies here.", "At a charge of −2, it has 2 P at 1.61 to 1.69 Å and 1 Mg at 2.22 Å, where O had 1 P at 1.49 Å and 1 Mg at 2.07 Å, and lies 0.7 Å off the site, and one P atom has moved 1.1 Å towards the defect's site. At a charge of −1, with one unpaired electron and 67% of the atoms' spin on one C, it has 2 P at 1.69 to 1.76 Å and 1 Mg at 2.26 Å, where O had 1 P at 1.49 Å and 1 Mg at 2.07 Å, and lies 0.7 Å off the site, and one P atom has moved 1.1 Å towards the defect's site. At a charge of 0, with two unpaired electrons and 77% of the atoms' spin on one C, it has 1 P at 1.69 Å and 1 Mg at 2.17 Å, where O had 1 P at 1.49 Å and 1 Mg at 2.07 Å. At a charge of +1, with one unpaired electron and 73% of the atoms' spin on one C, it has 1 O at 1.45 Å, 1 P at 1.74 Å and 1 Mg at 2.12 Å, where O had 1 P at 1.49 Å and 1 Mg at 2.07 Å, and lies 1.2 Å off the site. At a charge of +2, it has 1 O at 1.28 Å, where O had 1 P at 1.49 Å and 1 Mg at 2.07 Å (of which 1 Mg is now 2.48 Å away and 1 P is now 1.82 Å away), and lies 0.5 Å off the site, and one P atom has moved 1.2 Å off its site.", "At a charge of +4 it or the atoms near it can rearrange, but the best such structure that was found didn't come out stable: it has 2 O at 1.20 to 1.38 Å, where O had 1 P at 1.49 Å and 1 Mg at 2.07 Å (of which 1 Mg is now 2.90 Å away and 1 P is now 1.88 Å away), and lies 1.3 Å off the site, and one O atom has moved 2.1 Å off its site.", "At a charge of +4 at least one starting structure didn't settle, or rearranged the whole cell, and is left out.", "O₂ is taken as no richer than at 1000 K and 1 bar, and all else is at 0 K. With the Fermi level near enough to the conduction-band bottom its energy may be below zero, and if so it would form until it had pushed the Fermi level back.", "The size correction reaches 5.4 eV, so the energy at a charge of +4 and +3 is less sure. By this method, the last hole at a charge of +3 is bound hardly more deeply, if at all, than one that traps itself in the perfect crystal, which gains 0.82 eV with its self-interaction avoided. So it may belong or pass to the host, and that charge may not be stable. Its structure at a charge of +3 isn't described here, and may differ by bonds that are broken or made. Each charge's spin was chosen at a k-point that splits degenerate levels, and in PBEsol unless another came close there, so a higher one may be the true one. Only the nearest neighbours are listed, so longer bonds may be left out. HSE06 often makes so wide a gap too narrow, by a few tenths of an eV or, in the widest, by over 2 eV, so levels may lie further from one edge or both than is given, and one just inside the true gap may be missed. The edges' error also passes into the formation energies of charged states, and of those with a shallow or localised carrier.", "At one or more charges, the potentials at the distant atoms, on which the correction for the supercell's size is aligned, disagree among themselves. So that correction is unusually uncertain there, and the values that it's likeliest to spoil aren't given.", "With two or more holes, this defect may have a lower structure than the search found, since the atoms around it can then bond or move in more ways than were tried. So the values that this is likeliest to change aren't given, and the others are for the structures that were found.", "The remaining notes are on the crystal's structure and ground state.", "The crystal lies 6 meV per atom above another structure of this formula, one from our own calculations in space group R3."]}, "run_times": {"this_property": ["Our DFT code, r²SCAN single point (28 atoms, 48 k-points): 18 s on 4 vCPUs (AMD EPYC).", "Our DFT code, HSE06 single point with band energies (28 atoms, 18 k-points, bands at 1 k-point): 48 s on 16 vCPUs (AMD EPYC).", "Our DFT code, r²SCAN single point with band energies (28 atoms, 75 k-points, bands at 4 k-points): 18 s on 4 vCPUs (AMD EPYC).", "Our DFT code, r²SCAN DFPT Γ-point phonons, permittivity and Born charges with their ground state (28 atoms, 48 k-points, further k-points of its own for the field's response): 70 s on 16 vCPUs (AMD EPYC).", "pydefect, finite-size charge corrections, 29 runs: 2 to 3 s each on 4 vCPUs, summing to 59 s.", "Our DFT code, r²SCAN single point, 8 runs (84 atoms, 1 k-point): from 15 s to 4.6 min (spin-polarised, charged cell) on 4 vCPUs (Intel Xeon), summing to 15 min.", "Its runs, timed or not, include those on the perfect crystal, and any on an element, but not those behind its hull of competing phases."]}}